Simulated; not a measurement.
{"formula": "Ti4V3", "space_group": "P2_1/m", "property": "orbital make-up of the electronic states", "method": {"name": "r²SCAN, with Löwdin's projections of the states", "program": "our DFT code", "known_error": "In our tests on 61 crystals, our DFT code and VASP agreed within 0.05 eV on a centre and 1 point on a share nine times in ten, but another choice of orbitals often changes a share by 10 to 60% of itself, and typically moves a centre by 0.1 eV, or by 0.3 for an early metal's d and 0.7 for a metal's p."}, "notes": ["Our DFT code projects the states on free atoms' orbitals, made orthogonal by Löwdin's method, and our own script averages over energy, so counts and shares are approximate.", "A shell's centre is the mean energy of the middle 80% of its filled states, over all its element's atoms, and its marks are the means around their 10% and 90% points. Its count includes its share of the bonds, so a formally empty shell has one too.", "Energies are from the Fermi level, and states are counted down to −17 eV. A shell may have gaps between its marks, so its centre is a mean and needn't be a level. Weight in a distant band can pull a mark far out, and the centre too.", "Densities of states are of both spins, and are converged to about 5%, except beside narrow peaks and in dips. Those at the Fermi level are averaged over about 0.1 eV, so beside a steep edge they take in its tail.", "The rest of the states lies in shells that aren't named, such as most elements' outer s, or in no orbital, as between the atoms. Most metals' empty p shells aren't projected on, so their neighbours' counts and shares take in part of that weight.", "The remaining notes are on the crystal's structure and ground state.", "r²SCAN can give a metal moments that are too large, or that the real one lacks, and can choose the wrong order.", "r²SCAN's large moments on V made several metals' volumes over 5% too large in our tests."], "values": {"filled_shells": {"Ti 3d": {"electrons_per_atom": 3.0, "centre_eV": -1.3, "lower_mark_eV": -2.6, "upper_mark_eV": -0.3}, "V 3d": {"electrons_per_atom": 3.9, "centre_eV": -1.47, "lower_mark_eV": -2.5, "upper_mark_eV": -0.5}}, "states_at_the_fermi_level_per_eV_per_atom": 0.87, "mean_states_per_eV_per_atom_in_ranges_from_the_fermi_level": {"−1.5 to 0 eV": 1.48, "−0.3 to 0 eV": 0.99, "0 to 0.3 eV": 0.88, "0 to 1.5 eV": 1.01}, "shares_at_the_fermi_level_percent": {"Ti 3d": 52, "V 3d": 29, "the rest": 19}, "states_at_the_fermi_level_per_eV_per_atom_of_its_element": {"Ti 3d": 0.8, "V 3d": 0.58}}, "structure": {"cell": {"a": 6.978, "b": 4.491, "c": 7.824, "beta": 112.18}, "sites": [["Ti", "2e", -0.0003, 0.25, 0.2529], ["Ti", "2e", 0.1752, 0.25, 0.973], ["Ti", "2e", 0.2885, 0.25, 0.6713], ["Ti", "2e", 0.7259, 0.25, 0.8126], ["V", "2e", 0.427, 0.25, 0.3916], ["V", "2e", 0.5818, 0.25, 0.1089], ["V", "2e", 0.8567, 0.25, 0.5326]], "relaxed_in": "r²SCAN", "starting_structure": "a calculated one from the Open Quantum Materials Database"}, "ground_state": {"method": "r²SCAN", "program": "our DFT code", "energy_above_hull_meV_per_atom": 8, "magnetic_order": "antiferromagnetic"}, "notes_on_the_results": {"notes": ["Within 1.5 eV of the Fermi level the density of states, per eV and atom and averaged over about 0.1 eV, is highest (1.97) at −1.25 eV. It stays above half of that from −2.48 to −0.18 eV, which reaches beyond those 1.5 eV. Within 1.5 eV of the Fermi level it is lowest (0.57) at +1.35 eV."]}, "run_times": {"this_property": ["Our DFT code, r²SCAN single point with density of states (14 atoms, 240 k-points, 1,350-point k-mesh for the density of states, spin-polarised): 3.5 min on 16 vCPUs (AMD EPYC)."]}}